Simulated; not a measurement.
{"formula": "Zr2VCo2", "space_group": "Immm", "property": "relaxed structure and formation energy", "method": {"name": "r²SCAN", "program": "dft", "known_error": "On alloys and other crystals with few anions or none in our tests, it missed measured formation enthalpies by 0.05 eV per atom and volumes by 1.5% on average. Its competing phases and elements may have used any of our builds. Put on one zero, their energies agreed within 0.13 meV per atom in nine of ten, but about one magnetic run in fifty ended in another state."}, "notes": ["A learned potential took the relaxation's first steps, and DFT finished it. No distortion of lower symmetry was looked for, except any that an order of spins or orbitals brings, so the crystal may be unstable against one.", "The hull is built from a list of measured and predicted phases of these elements, in the same method. Most of those were relaxed by a learned potential and then loosely by DFT, which in a few left the potential's cell as it was.", "In our tests the cohesive energies of 22 transition metals missed by 0.4 eV per atom on average, and a compound carries its elements' errors in proportion.", "The states at the Fermi level are averaged over about 0.1 eV.", "The formation energy is relative to ω-Zr (lower in r²SCAN than its usual form), bcc V and ferromagnetic fcc Co (lower in r²SCAN than its usual form).", "Our list of phases has no other structure of this formula, so none was compared.", "r²SCAN puts the magnetic metals Cr, Fe and Co too low in energy beside many of their compounds, so one that has been made can seem unstable, most of all where that element is among its competing phases. In our tests, the formation energies of CoSb, Co₂P, Zr₂Co, HfCo₂, FeGe, FeSi and Cr₃Si lay about 0.1 to 0.2 eV per atom above measured ones, but those of Pt's alloys with Cr or Fe (CrPt₃, FePt, FePt₃ and Fe₃Pt) lay about as far below."], "structure": {"cell": {"a": 3.669, "b": 5.23, "c": 8.211}, "sites": [["Zr", "4i", 0, 0, 0.2992], ["V", "2b", 0, 0.5, 0.5], ["Co", "4g", 0, 0.2592, 0]], "relaxed_in": "r²SCAN", "before_relaxation": {"source": "a calculated one from the Alexandria database", "space_group": "Immm", "cell": {"a": 3.714, "b": 5.225, "c": 8.256}, "sites": [["Zr", "4i", 0, 0, 0.2984], ["V", "2b", 0, 0.5, 0.5], ["Co", "4g", 0, 0.2618, 0]]}}, "values": {"formation_energy_eV_per_atom": -0.187, "energy_above_hull_meV_per_atom": 68, "cohesive_energy_eV_per_atom": 5.29, "band_gap_eV": 0.0, "states_at_fermi_level_per_eV_per_atom": 0.9, "unenhanced_sommerfeld_coefficient_mJ_per_K2_per_mol_of_atoms": 2.12, "density_g_per_cm3": 7.4, "volume_Å3_per_atom": 15.76, "magnetic_order": "none", "dimensions_of_bonding": 3, "is_polar": false, "nearest_neighbours_Å": {"V–Co": 2.28, "Zr–Co": 2.77}, "neighbours": {"Zr": "6 Co (4 at 2.77 and 2 at 2.81 Å), 4 V (2 at 3.07 and 2 at 3.09 Å) and 7 Zr (5 at 3.30 and 2 at 3.67 Å)", "V": "4 Co at 2.28 Å and 8 Zr (4 at 3.07 and 4 at 3.09 Å) [icosahedron]", "Co": "2 V at 2.28 Å (107° apart), 2 Co at 2.52 and 2.71 Å and 6 Zr (4 at 2.77 and 2 at 2.81 Å)"}, "shortest_distances_of_other_pairs_Å": {"V–V": 3.67}, "lowest_mixture_of_other_formulas": [{"formula": "ZrCo", "space_group": "Pm-3m", "share_of_atoms": 0.667, "formation_energy_eV_per_atom": -0.318, "structure_is_from": "the Materials Project"}, {"formula": "V3Co", "space_group": "Pm-3n", "share_of_atoms": 0.267, "formation_energy_eV_per_atom": -0.16, "structure_is_from": "the Materials Project"}, {"formula": "Zr", "share_of_atoms": 0.067}], "energy_above_that_mixture_meV_per_atom": 68}, "notes_on_the_results": {"notes": ["The relaxed crystal is itself among the listed phases, one from Alexandria.", "No lower state came from starting with parallel or opposed spins."]}, "run_times": {"relaxation_and_ground_state": ["The learned potential PET-OMat, first guess at the structure, which DFT may not use (5 atoms): 11 s on 4 vCPUs (Intel Xeon).", "r²SCAN single point, 10 runs: from 9 s (5 atoms, 120 k-points, spin-polarised) to 36 s (10 atoms, 288 k-points, spin-polarised, light settings) on 4 vCPUs (AMD EPYC), summing to 3.2 min.", "r²SCAN single point, 5 runs (10 atoms, 288 k-points, spin-polarised, light settings): 10 to 14 s each on 16 vCPUs (AMD EPYC), summing to 63 s.", "r²SCAN relaxation (5 atoms, 480 k-points, 6 steps): 11 s on 4 vCPUs (AMD EPYC).", "r²SCAN single point with band energies (5 atoms, 576 k-points, bands at 408 k-points): 20 s on 4 vCPUs (AMD EPYC).", "Together these used 32 vCPU-minutes."]}}